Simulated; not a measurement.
{"formula": "C16H12NiO12", "space_group": "P-1", "property": "surface energy and band edges", "of": {"face": "(1 -1 1)", "termination": "H2O (out of H2O2), with half a plane of H at 0.20 Å, O (out of H2O2) at 0.43 Å and H2O at 1.14 Å beneath it as cut"}, "method": {"name": "r²SCAN+rVV10 on a slab, with HSE06 for the band edges that are marked so", "program": "dft", "known_error": "Magnets with a gap are untested, and on ten faces of other crystals ionisation energies were on average 0.8 eV too low in r²SCAN and 0.4 eV off in HSE06, and up to 1.7 and 1.1 too low."}, "notes": ["The slab was started in the crystal's magnetic order, and no other was tried at the face.", "Layers, chains or molecules can stay where the learned potential left them, with forces under the limit, so the outer atoms' moves are unsure.", "The moments are sizes, for each element's outermost atoms, however deep those lie. Each is within a sphere whose radius is about 0.4 of its atom's shortest bond, so a change in that bond at the face changes the value by that alone.", "The cut isn't flat, but goes round some atoms.", "The cut breaks only hydrogen bonds, 3.8 H···O (1.78 to 1.86 Å) per nm², for the two new faces together.", "The slab's atoms weren't shaken in DFT, so any distortion that orders the orbitals at the face may have been missed. In our tests with a U on six faces whose ions have a choice of orbitals, shaking lowered two surface energies, by 12 and 23%.", "The slab is bare and stoichiometric. A learned potential (PET-OMat) chose its cut and starting positions, from which r²SCAN+rVV10 relaxed it, with its middle held. A reconstruction may have been missed.", "The remaining notes are on the crystal's structure and ground state.", "Without a U, the gap in r²SCAN+rVV10 of a compound with moments on an open d shell can be several times too narrow.", "r²SCAN+rVV10 can choose the wrong magnetic order, or give one to a crystal that really has none."], "caution": "The crystal's structure or ground state is in some doubt; see the notes after the results.", "values": {"surface_energy_J_per_m2": 0.21, "ionisation_energy_eV": 5.68, "electron_affinity_eV": 3.9, "ionisation_energy_hse06_eV": 6.5, "electron_affinity_hse06_eV": 3.64, "gap_at_face_eV": 1.78, "tensile_surface_stress_averaged_over_directions_N_per_m": 0.2, "outer_atoms_move_out_from_slab_middle_A": {"H": -0.13, "O": -0.11}, "moment_within_spheres_of_topmost_atoms_μB": {"Ni": 1.68}, "their_moment_within_spheres_in_the_crystal_μB": {"Ni": 1.69}}, "structure": {"cell": {"a": 4.904, "b": 6.287, "c": 12.21, "alpha": 76.31, "beta": 85.35, "gamma": 85.59}, "sites": [["Ni", "1a", 0, 0, 0], ["H", "2i", 0.091, 0.6109, 0.0666], ["H", "2i", 0.1274, 0.0904, 0.1835], ["H", "2i", 0.2717, 0.6537, 0.9552], ["H", "2i", 0.3509, 0.3461, 0.2209], ["H", "2i", 0.4046, 0.0267, 0.1206], ["H", "2i", 0.4252, 0.1065, 0.6583], ["C", "2i", 0.0513, 0.7851, 0.614], ["C", "2i", 0.0982, 0.5236, 0.4538], ["C", "2i", 0.1279, 0.3952, 0.3734], ["C", "2i", 0.2625, 0.6991, 0.4428], ["C", "2i", 0.3125, 0.3239, 0.8261], ["C", "2i", 0.3235, 0.4432, 0.2836], ["C", "2i", 0.4498, 0.7542, 0.3513], ["C", "2i", 0.4797, 0.624, 0.2722], ["O", "2i", 0.0507, 0.9081, 0.6769], ["O", "2i", 0.1906, 0.482, 0.8587], ["O", "2i", 0.2332, 0.7079, 0.0236], ["O", "2i", 0.2256, 0.1077, 0.1095], ["O", "2i", 0.2388, 0.8223, 0.5223], ["O", "2i", 0.2712, 0.1222, 0.8661]], "relaxed_in": "r²SCAN+rVV10", "starting_structure": "a measured one from the Crystallography Open Database", "slab": {"atoms": 246, "thickness_A": 20.7, "surface_cell": {"a": 8.27, "b": 12.78, "gamma": 91.8}}}, "ground_state": {"method": "r²SCAN+rVV10", "program": "dft", "energy_above_hull_meV_per_atom": 132, "magnetic_order": "ferromagnetic", "kind_of_order_is_decided_in_this_method": false}, "notes_on_the_results": {"notes": ["The remaining notes are on the crystal's structure and ground state.", "Its volume ends 7% smaller than in the measured structure from which it began. The calculation leaves out thermal and zero-point expansion.", "The magnetic order is undecided, since the lowest states are too close to rank with confidence."]}, "run_times": {"this_property": ["The learned potential PET-OMat, first guess at the structure, which DFT may not use (41 atoms): 15 s on 4 vCPUs (Intel Xeon).", "The learned potential PET-OMat, screening and relaxations of candidate slabs, 5 runs: from 10 s (at most 96 atoms) to 20 min (at most 200 atoms, 12 faces) on 16 vCPUs, summing to 36 min.", "r²SCAN+rVV10 relaxation in a fixed cell, 6 runs (spin-polarised, cell with vacuum): from 71 s (82 atoms, 8 k-points, 13 steps) to 4.2 min (246 atoms, 4 k-points, 9 steps) on 16 vCPUs (AMD EPYC), summing to 17 min.", "r²SCAN+rVV10 single point, 12 runs (spin-polarised): from 12 s (41 atoms, 40 k-points) to 2.7 min (205 atoms, 8 k-points, cell with vacuum) on 16 vCPUs, summing to 12 min.", "r²SCAN+rVV10 single point with band energies, 4 runs (spin-polarised): from 8 s (41 atoms, 24 k-points, bands at 1 k-point) to 5.1 min (205 atoms, 8 k-points, bands at 17 k-points, cell with vacuum) on 16 vCPUs (AMD EPYC), summing to 12 min.", "HSE06 single point with band energies (41 atoms, 24 k-points, bands at 2 k-points, spin-polarised): 65 s on 16 vCPUs (AMD EPYC).", "HSE06 single point, 3 runs (spin-polarised, cell with vacuum): from 2.0 min (123 atoms, 2 k-points) to 3.8 min (164 atoms, 2 k-points) on 16 vCPUs (AMD EPYC), summing to 7.9 min.", "Together these used 23 vCPU-hours.", "These runs were for 3 cuts of its faces together."]}}